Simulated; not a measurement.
{"formula": "H3PO3", "space_group": "Pna2_1", "property": "orbital make-up of the electronic states", "method": {"name": "r²SCAN+rVV10, with Löwdin's projections of the states", "program": "our DFT code", "known_error": "In our tests on 61 crystals, our DFT code and VASP agreed within 0.05 eV on a centre and 1 point on a share nine times in ten, but another choice of orbitals often changes a share by 10 to 60% of itself, and typically moves a centre by 0.1 eV, or by 0.3 for an early metal's d and 0.7 for a metal's p."}, "notes": ["Our DFT code projects the states on free atoms' orbitals, made orthogonal by Löwdin's method, and our own script averages over energy, so counts and shares are approximate.", "A shell's centre is the mean energy of the middle 80% of its filled states, over all its element's atoms, and its marks are the means around their 10% and 90% points. Its count includes its share of the bonds, so a formally empty shell has one too.", "What a shell has below the lowest energy that is counted, as in the 2s bands of N, O and F, is left out, so its count can be short.", "Energies are from the valence-band top, and states are counted down to −12 eV. A shell may have gaps between its marks, so its centre is a mean and needn't be a level. Weight in a distant band can pull a mark far out, and the centre too.", "The shares of the highest filled and the lowest empty state are means over any states that are degenerate with them. Those within 0.3 eV can differ, since a flatter band nearby can outweigh that state.", "The rest of the states lies in shells that aren't named, such as most elements' outer s, or in no orbital, as between the atoms.", "The remaining notes are on the crystal's structure and ground state.", "In a crystal of molecules, the gap in r²SCAN+rVV10 was typically 35 to 45% narrower than by G₀W₀ in our tests."], "caution": "The crystal's structure or ground state is in some doubt; see the notes after the results.", "structure": {"cell": {"a": 7.05, "b": 11.937, "c": 6.6}, "sites": [["H", "4a", 0.0109, 0.1513, 0], ["H", "4a", 0.0361, 0.2339, 0.4462], ["H", "4a", 0.0896, 0.5623, 0.4394], ["H", "4a", 0.1768, 0.9791, 0.7749], ["H", "4a", 0.2077, 0.5977, 0.866], ["H", "4a", 0.1973, 0.3093, 0.734], ["P", "4a", 0.0185, 0.8774, 0.2986], ["P", "4a", 0.0474, 0.623, 0.7513], ["O", "4a", 0.0098, 0.2545, 0.2998], ["O", "4a", 0.0377, -0.0024, 0.77], ["O", "4a", 0.1059, 0.6321, 0.5249], ["O", "4a", 0.0872, 0.2035, 0.6643], ["O", "4a", 0.1031, 0.4635, 0.291], ["O", "4a", 0.2356, 0.8829, 0.2581]], "relaxed_in": "r²SCAN+rVV10", "starting_structure": "a calculated one from the Materials Project"}, "values": {"filled_shells": {"H 1s": {"electrons_per_atom": 0.6, "centre_eV": -4.88, "lower_mark_eV": -9.1, "upper_mark_eV": -0.4}, "P 3p": {"electrons_per_atom": 1.5, "centre_eV": -4.9, "lower_mark_eV": -7.0, "upper_mark_eV": -2.3}, "O 2p": {"electrons_per_atom": 5.0, "centre_eV": -2.5, "lower_mark_eV": -7.2, "upper_mark_eV": -0.3}}, "shares_within_0.3_eV_of_the_valence_band_top_percent": {"O 2p": 88, "H 1s": 8, "P 3p": 1, "the rest": 3}, "shares_within_0.3_eV_of_the_conduction_band_bottom_percent": {"P 3p": 31, "H 1s": 20, "O 2p": 11, "the rest": 38}, "shares_of_the_highest_filled_state_percent": {"O 2p": 89, "H 1s": 7, "P 3p": 1, "the rest": 3}, "shares_of_the_lowest_empty_state_percent": {"P 3p": 36, "H 1s": 14, "O 2p": 12, "the rest": 37}}, "ground_state": {"method": "r²SCAN+rVV10", "program": "our DFT code", "energy_above_hull_meV_per_atom": 6, "magnetic_order": "none"}, "notes_on_the_results": {"notes": ["The remaining notes are on the crystal's structure and ground state.", "Learned potentials relaxed some other structures of this formula and put them higher, and DFT didn't calculate them, so one may still be lower."]}, "run_times": {"this_property": ["Our DFT code, r²SCAN+rVV10 single point with density of states (56 atoms, 48 k-points, 360-point k-mesh for the density of states): 1.9 min on 16 vCPUs (AMD EPYC)."]}}